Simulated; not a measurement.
{"material": "amorphous Si₂Ta₂O₉ on GaN", "family": "amorphous insulators on GaN and silicon carbide", "design": {"channel": "GaN", "host": "Si", "guest": "Ta", "share": 0.5, "nitrogen": 0}, "what": "one cell of amorphous Si₂Ta₂O₉", "formula": "Ta16O72Si16", "method": "Quenched from the melt with the learned potential PET-MAD, which also gave the vibrations, and relaxed with its cell in r²SCAN (our DFT code). The gap with vibrations is from one snapshot, so its difference from the gap at rest is noisy. A gap is at Γ. It passes over one filled level for every 20 anions, and up to as many empty ones that are spread over fewer than ten atoms. The optical permittivity is from r²SCAN in VASP.", "check_against_measurements": {"summary": "Barriers for holes were compared with 18 photoemission values from three groups, mostly of simple oxides on GaN. A change of insulator within one group's values was 0.63 eV off, against 1.03 eV for predicting no change, but among the metal oxides alone it was hardly better than predicting no change. Barriers for electrons failed the same check (1.6 eV off, no better than no change), and oxynitrides, the interface's own dipole and the other properties are unchecked.", "properties": {"barrier for holes": {"bar": "missed, with an error in a change of 0.63 eV, where 0.5 was allowed and predicting no change gives 1.03", "least_change_taken_as_resolved": "0.65 eV"}}, "failed": {"barrier for electrons": "an error in a change of 1.63 eV, against a bar of 0.50 and 1.60 for predicting no change"}}, "known_limit": "Against 12 measured cases on GaN and SiC, ten of this method's conduction edges were within about 0.8 eV, as often high as low. MgO's was about 3 eV too low, and that of an oxide of Al and Ti 1.5 eV too high. So a change in the barrier for electrons between insulators was no better than predicting none.", "caveats": ["By our own rule, a cell is partly crystallised if its cations' strongest Bragg peak is over half a perfect crystal's. Glassy ones have 0.15 to 0.4 of it, and some lie between.", "The hybrid's gaps of these glasses can miss those of real films by about 2 eV either way. Silica's is 9.9 eV against a measured 8.9 (Afanas'ev and Stesmans, 2000), and MgO's barriers on GaN are 2.3 eV for holes and 0.1 for electrons, against a measured 1.2 and 2.8 (Supardan and colleagues, 2019)."], "quench_ps": 13.8, "partly_crystallised": false, "density_g_cm3": 4.666, "optical_permittivity_zz": 2.974, "gap_ev": {"r2scan": 4.275, "hse06": 5.365, "dielectric_dependent_pbe0": 6.949, "dielectric_dependent_pbe0_with_vibrations": 6.491}, "cations": {"Si": {"anions_around": 4.0, "median_bond_angstrom": 1.619}, "Ta": {"anions_around": 5.312, "median_bond_angstrom": 1.935}}, "largest_force_left_ev_angstrom": 0.052, "structure_from_learned_potential": {"lattice_angstrom": [[11.769, 0.0, 0.0], [0.0, 11.769, 0.0], [0.0, 0.0, 11.769]], "sites_fractional": [["Si", 0.1517, 0.7482, 0.732], ["Si", 0.1151, 0.9996, 0.3581], ["O", 0.0508, 0.0688, 0.6734], ["O", 0.8397, 0.0408, 0.578], ["O", 0.577, 0.4271, 0.9833], ["O", 0.3342, 0.4029, 0.3501], ["O", 0.1087, 0.9769, 0.0031], ["Ta", 0.1614, 0.7178, 0.2415], ["O", 0.4261, 0.7192, 0.506], ["O", 0.835, 0.6093, 0.6434], ["Si", 0.7888, 0.8846, 0.071], ["O", 0.0681, 0.0169, 0.2294], ["O", 0.9061, 0.964, 0.8494], ["Ta", 0.4052, 0.3486, 0.7442], ["Si", 0.2415, 0.0348, 0.9783], ["Si", 0.0323, 0.9413, 0.1209], ["O", 0.5146, 0.2818, 0.8313], ["O", 0.0923, 0.4083, 0.0168], ["O", 0.2852, 0.7964, 0.1736], ["O", 0.2357, 0.1531, 0.0422], ["O", 0.3329, 0.1998, 0.6739], ["Si", 0.8343, 0.6212, 0.0686], ["Ta", 0.0453, 0.003, 0.8281], ["O", 0.5602, 0.0891, 0.5644], ["Ta", 0.409, 0.0842, 0.5548], ["O", 0.6625, 0.946, 0.4245], ["O", 0.1588, 0.2792, 0.2048], ["Ta", 0.1848, 0.2116, 0.762], ["O", 0.6384, 0.6549, 0.5428], ["O", 0.9102, 0.4275, 0.4216], ["O", 0.1415, 0.3377, 0.4335], ["O", 0.8561, 0.3335, 0.6664], ["O", 0.5681, 0.7533, 0.3439], ["O", 0.9031, 0.9579, 0.0846], ["Ta", 0.3917, 0.6572, 0.8516], ["O", 0.3825, 0.7334, 0.9916], ["Ta", 0.5963, 0.9065, 0.2827], ["Ta", 0.0152, 0.3536, 0.5242], ["O", 0.725, 0.897, 0.1944], ["O", 0.3841, 0.9827, 0.6839], ["O", 0.368, 0.9518, 0.4637], ["O", 0.2647, 0.3256, 0.8346], ["Ta", 0.2491, 0.2538, 0.3289], ["Ta", 0.9103, 0.5558, 0.3237], ["O", 0.2102, 0.7786, 0.6072], ["O", 0.9668, 0.2021, 0.5058], ["O", 0.5526, 0.6325, 0.8874], ["Ta", 0.2931, 0.8023, 0.4742], ["O", 0.9638, 0.5901, 0.0361], ["O", 0.8072, 0.5861, 0.1996], ["O", 0.6178, 0.1133, 0.9247], ["O", 0.4936, 0.8652, 0.156], ["O", 0.4159, 0.7659, 0.7437], ["Si", 0.9683, 0.0759, 0.5561], ["O", 0.3975, 0.5007, 0.7935], ["Si", 0.6447, 0.9899, 0.8696], ["Ta", 0.6148, 0.2663, 0.9663], ["O", 0.0219, 0.9944, 0.4587], ["O", 0.6814, 0.4744, 0.7899], ["O", 0.9373, 0.5051, 0.8053], ["Ta", 0.8207, 0.3966, 0.7982], ["O", 0.2341, 0.058, 0.8422], ["O", 0.0582, 0.812, 0.1553], ["Si", 0.5137, 0.1943, 0.2378], ["O", 0.7083, 0.9243, 0.9706], ["O", 0.2313, 0.6673, 0.8096], ["O", 0.0667, 0.184, 0.8784], ["O", 0.1621, 0.5914, 0.1418], ["O", 0.0328, 0.6559, 0.3283], ["Si", 0.5405, 0.666, 0.4475], ["Ta", 0.7004, 0.957, 0.5858], ["Ta", 0.464, 0.3801, 0.4296], ["O", 0.0301, 0.6914, 0.7111], ["O", 0.1975, 0.1071, 0.3805], ["O", 0.5489, 0.0645, 0.2664], ["O", 0.5176, 0.5318, 0.4122], ["O", 0.701, 0.0046, 0.7468], ["O", 0.3799, 0.218, 0.4586], ["O", 0.7672, 0.2963, 0.9191], ["O", 0.2574, 0.6842, 0.3716], ["O", 0.4595, 0.3807, 0.5953], ["O", 0.0316, 0.5, 0.6001], ["Si", 0.3808, 0.8364, 0.0857], ["Si", 0.9617, 0.5775, 0.6869], ["Si", 0.7721, 0.6862, 0.5474], ["O", 0.3771, 0.207, 0.2328], ["O", 0.8257, 0.6525, 0.4259], ["O", 0.5691, 0.8687, 0.6316], ["O", 0.8171, 0.754, 0.0515], ["O", 0.9959, 0.4634, 0.2146], ["O", 0.5745, 0.2338, 0.1179], ["O", 0.9682, 0.1928, 0.092], ["Si", 0.4752, 0.8902, 0.7269], ["Si", 0.6354, 0.5293, 0.9125], ["O", 0.1039, 0.2962, 0.6615], ["O", 0.1759, 0.8748, 0.3654], ["Si", 0.0557, 0.5104, 0.101], ["O", 0.5254, 0.9222, 0.8504], ["Ta", 0.0978, 0.2486, 0.0516], ["O", 0.1222, 0.8663, 0.7933], ["O", 0.7854, 0.8191, 0.5801], ["O", 0.3378, 0.9494, 0.018], ["O", 0.7525, 0.5575, 0.9783], ["O", 0.5571, 0.2897, 0.3337]]}, "structure_after_r2scan": {"lattice_angstrom": [[12.047, 0.344, -0.06], [0.344, 11.662, 0.187], [-0.06, 0.187, 11.404]], "sites_fractional": [["Si", 0.1398, 0.7446, 0.7512], ["Si", 0.1218, 0.0044, 0.3618], ["O", 0.9867, 0.0594, 0.6602], ["O", 0.8097, 0.043, 0.5286], ["O", 0.6268, 0.4256, 0.9983], ["O", 0.3328, 0.4, 0.3442], ["O", 0.1013, 0.9846, 0.0005], ["Ta", 0.1676, 0.7179, 0.2511], ["O", 0.4333, 0.7128, 0.5162], ["O", 0.8525, 0.5978, 0.6443], ["Si", 0.7981, 0.9103, 0.0753], ["O", 0.0899, 0.0288, 0.2243], ["O", 0.8953, 0.9933, 0.8835], ["Ta", 0.3875, 0.3633, 0.7494], ["Si", 0.2284, 0.0247, 0.9601], ["Si", 0.0361, 0.9524, 0.1262], ["O", 0.4916, 0.3257, 0.863], ["O", 0.1045, 0.4234, 0.0102], ["O", 0.2888, 0.7943, 0.183], ["O", 0.2363, 0.155, 0.9981], ["O", 0.3411, 0.2026, 0.6926], ["Si", 0.8448, 0.6548, 0.0451], ["Ta", 0.0199, 0.0147, 0.8172], ["O", 0.5585, 0.0786, 0.5587], ["Ta", 0.4103, 0.0813, 0.5724], ["O", 0.6491, 0.9114, 0.4297], ["O", 0.171, 0.268, 0.1916], ["Ta", 0.188, 0.2099, 0.7628], ["O", 0.6494, 0.6451, 0.5436], ["O", 0.911, 0.4408, 0.4143], ["O", 0.1352, 0.3385, 0.4157], ["O", 0.8662, 0.3171, 0.6544], ["O", 0.5638, 0.7342, 0.3357], ["O", 0.9047, 0.9766, 0.1169], ["Ta", 0.3903, 0.6591, 0.86], ["O", 0.4023, 0.716, 0.0119], ["Ta", 0.5985, 0.8888, 0.2773], ["Ta", 0.0107, 0.3437, 0.5092], ["O", 0.7305, 0.8788, 0.196], ["O", 0.4133, 0.0006, 0.7225], ["O", 0.3574, 0.9471, 0.5013], ["O", 0.2393, 0.3468, 0.8174], ["Ta", 0.2531, 0.2505, 0.329], ["Ta", 0.9146, 0.5757, 0.3155], ["O", 0.2064, 0.7696, 0.6259], ["O", 0.9485, 0.2037, 0.4737], ["O", 0.5473, 0.6072, 0.8712], ["Ta", 0.2936, 0.7941, 0.4942], ["O", 0.9721, 0.6121, 0.0164], ["O", 0.8216, 0.627, 0.1832], ["O", 0.5814, 0.1296, 0.8846], ["O", 0.4881, 0.8708, 0.153], ["O", 0.411, 0.7806, 0.7593], ["Si", 0.9365, 0.0757, 0.5267], ["O", 0.3673, 0.5208, 0.7754], ["Si", 0.6458, 0.0046, 0.8732], ["Ta", 0.6151, 0.2644, 0.9653], ["O", 0.0138, 0.9947, 0.4431], ["O", 0.7065, 0.4635, 0.7896], ["O", 0.9424, 0.4696, 0.8158], ["Ta", 0.8334, 0.362, 0.7974], ["O", 0.2072, 0.0401, 0.8167], ["O", 0.0639, 0.8202, 0.1633], ["Si", 0.5144, 0.1827, 0.2406], ["O", 0.7113, 0.989, 0.9973], ["O", 0.2305, 0.6945, 0.8476], ["O", 0.0538, 0.1957, 0.8613], ["O", 0.1645, 0.5982, 0.1426], ["O", 0.0388, 0.6601, 0.3351], ["Si", 0.5444, 0.6551, 0.4525], ["Ta", 0.6946, 0.949, 0.5864], ["Ta", 0.46, 0.3741, 0.4304], ["O", 0.0475, 0.6535, 0.7314], ["O", 0.2001, 0.1076, 0.393], ["O", 0.5551, 0.0518, 0.2719], ["O", 0.5182, 0.5224, 0.4189], ["O", 0.7072, 0.0025, 0.7479], ["O", 0.375, 0.2175, 0.4671], ["O", 0.7651, 0.2578, 0.9088], ["O", 0.2577, 0.677, 0.3899], ["O", 0.4531, 0.3786, 0.6005], ["O", 0.039, 0.4689, 0.6108], ["Si", 0.3795, 0.8297, 0.0891], ["Si", 0.9719, 0.5511, 0.6993], ["Si", 0.7781, 0.681, 0.5526], ["O", 0.3804, 0.1958, 0.2334], ["O", 0.8272, 0.6664, 0.4225], ["O", 0.5743, 0.8583, 0.646], ["O", 0.8321, 0.7907, 0.0158], ["O", 0.9975, 0.4791, 0.2045], ["O", 0.5749, 0.2199, 0.117], ["O", 0.9736, 0.2226, 0.0821], ["Si", 0.4924, 0.8867, 0.7503], ["Si", 0.6561, 0.5291, 0.9074], ["O", 0.113, 0.2456, 0.6296], ["O", 0.1853, 0.8767, 0.3774], ["Si", 0.0606, 0.5274, 0.0915], ["O", 0.5573, 0.903, 0.873], ["Ta", 0.1028, 0.2614, 0.0378], ["O", 0.0765, 0.8617, 0.7898], ["O", 0.7877, 0.8107, 0.5969], ["O", 0.3243, 0.9329, 0.0015], ["O", 0.7566, 0.596, 0.9619], ["O", 0.5524, 0.2776, 0.3371]]}, "run_times": ["r²SCAN and HSE06 on the channel's crystal in our DFT code (4 atoms): 11 s on 16 vCPUs (Intel Xeon).", "melt, quench and vibrations of the glass with PET-MAD, 6 runs (104 atoms): 1,718 to 2,191 s each on 4 vCPUs (AMD EPYC).", "r²SCAN relaxation of the glass in our DFT code, 6 runs (104 atoms): 182 to 539 s each on 16 vCPUs (AMD EPYC, Intel Xeon).", "levels of the glass in our DFT code, once with HSE06 and twice with dielectric-dependent PBE0, 6 runs (104 atoms): 229 to 577 s each on 16 vCPUs (AMD EPYC, Intel Xeon).", "melt and quench of the insulator on the channel with PET-MAD, 10 runs (294 atoms): 767 to 2,152 s each on 16 vCPUs (AMD EPYC, Intel Xeon).", "r²SCAN relaxation of the stack in our DFT code, 10 runs (384 atoms): 377 to 738 s each on 16 vCPUs (AMD EPYC, Intel Xeon)."]}